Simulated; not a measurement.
{"formula": "PtScTaO6", "space_group": "P4_2nm", "property": "relaxed structure and formation energy", "method": {"name": "r²SCAN", "program": "our DFT code", "known_error": "On oxides and halides in our tests, it missed measured formation enthalpies by 0.07 eV per atom and volumes by 1% on average. Its competing phases and elements may have used any of our builds. Put on one zero, their energies agreed within 0.13 meV per atom in nine of ten, but about one magnetic run in fifty ended in another state."}, "notes": ["A learned potential took the relaxation's first steps, and DFT finished it. No distortion of lower symmetry was looked for, except any that an order of spins or orbitals brings, so the crystal may be unstable against one.", "The values with spin–orbit coupling rest on a further run, with no atom moved. All the others leave it out. In our tests on six compounds, our DFT code and VASP differed by 0.01 eV per atom on average in the coupling's effect on the formation energy.", "The hull is built from a list of measured and predicted phases of these elements, in the same method. Most of those were relaxed by a learned potential and then loosely by DFT, which in a few left the potential's cell as it was.", "In our tests the cohesive energies of 22 transition metals missed by 0.4 eV per atom on average, and a compound carries its elements' errors in proportion.", "A label such as O1 counts that element's sites, in the structure's order.", "The formation energy is relative to fcc Pt, hcp Sc (ferromagnetic in r²SCAN, unlike the real metal; the moments lower that metal by about 40 meV per Sc atom), bcc Ta and O₂ molecules.", "Our list of phases has no other structure of this formula, so none was compared.", "In our tests on compounds of Rh, Ir, Pd, Pt or Au with oxygen or a halogen, the gap in r²SCAN was typically 30 to 50% narrower than HSE06's, which may itself be too wide."], "structure": {"cell": {"a": 4.707, "c": 9.396}, "sites": [["Pt", "2a", 0, 0, 0], ["Sc", "2a", 0, 0, 0.3295], ["Ta", "2a", 0, 0, 0.6619], ["O", "4c", 0.1857, 0.1857, 0.8305], ["O", "4c", 0.1994, 0.1994, 0.1618], ["O", "4c", 0.1997, 0.1997, 0.5096]], "relaxed_in": "r²SCAN", "before_relaxation": {"source": "a calculated one from the Alexandria database", "space_group": "P4_2nm", "cell": {"a": 4.762, "c": 9.479}, "sites": [["Pt", "2a", 0, 0, 0], ["Sc", "2a", 0, 0, 0.3286], ["Ta", "2a", 0, 0, 0.6613], ["O", "4c", 0.1856, 0.1856, 0.8298], ["O", "4c", 0.1996, 0.1996, 0.1628], ["O", "4c", 0.1995, 0.1995, 0.51]]}}, "values": {"formation_energy_eV_per_atom": -2.476, "energy_above_hull_meV_per_atom": 53, "cohesive_energy_eV_per_atom": 6.33, "band_gap_eV": 1.45, "gap_is_direct": false, "least_direct_gap_eV": 1.84, "density_g_per_cm3": 8.25, "volume_Å3_per_atom": 11.57, "magnetic_order": "none", "formation_energy_with_spin_orbit_eV_per_atom": -2.488, "band_gap_with_spin_orbit_eV": 1.48, "least_direct_gap_with_spin_orbit_eV": 1.77, "dimensions_of_bonding": 3, "is_polar": true, "nearest_neighbours_Å": {"Ta–O": 1.95, "Pt–O": 2.0, "Sc–O": 2.06}, "neighbours": {"Pt": "6 O (2 at 2.00 and 4 at 2.02 Å) [PtO₆ octahedron, angles 76 to 101°]", "Sc": "6 O (2 at 2.06, 2 at 2.09 and 2 at 2.15 Å) [ScO₆ octahedron, angles 76 to 102°]", "Ta": "6 O (2 at 1.95, 2 at 2.00 and 2 at 2.01 Å) [TaO₆ octahedron, angles 76 to 99°]", "O1": "1 Ta at 2.01 Å, 1 Pt at 2.02 Å and 1 Sc at 2.09 Å", "O2": "1 Ta at 2.00 Å, 1 Pt at 2.02 Å and 1 Sc at 2.06 Å", "O3": "1 Ta at 1.95 Å, 1 Pt at 2.00 Å and 1 Sc at 2.15 Å"}, "shortest_distances_of_other_pairs_Å": {"Pt–Sc": 3.1, "Sc–Ta": 3.12, "Pt–Ta": 3.18}, "lowest_mixture_of_other_formulas": [{"formula": "ScTaO4", "space_group": "P2/c", "share_of_atoms": 0.667, "formation_energy_eV_per_atom": -3.481, "structure_is_from": "the Materials Project"}, {"formula": "PtO2", "space_group": "Pnnm", "share_of_atoms": 0.333, "formation_energy_eV_per_atom": -0.625, "structure_is_from": "the Materials Project"}], "energy_above_that_mixture_meV_per_atom": 53}, "notes_on_the_results": {"notes": ["Through its 6 O, Pt shares edges with 1 Sc and 1 Ta, and corners with 4 Sc and 4 Ta. Through its 6 O, Sc shares edges with 1 Pt and 1 Ta, and corners with 4 Pt and 4 Ta. Through its 6 O, Ta shares edges with 1 Pt and 1 Sc, and corners with 4 Pt and 4 Sc.", "No moments survive from a start with parallel spins.", "The band gap is indirect, from M to Γ. The least direct gap lies at Γ."]}, "run_times": {"relaxation_and_ground_state": ["The learned potential PET-MAD, first guess at the structure, which DFT may not use (18 atoms): 15 s on 4 vCPUs (Intel Xeon).", "Our DFT code, r²SCAN single point, 3 runs (18 atoms): from 9 s (36 k-points) to 23 s (192 k-points) on 4 vCPUs (AMD EPYC), summing to 53 s.", "Our DFT code, r²SCAN relaxation (18 atoms, 75 k-points, 6 steps): 24 s on 4 vCPUs (AMD EPYC).", "Our DFT code, r²SCAN single point with band energies (18 atoms, 75 k-points, bands at 58 k-points): 13 s on 16 vCPUs (AMD EPYC).", "Our DFT code, r²SCAN single point with band energies, 2 runs (18 atoms, 75 k-points): 12 s (bands at 6 k-points) and 17 s (bands at 13 k-points) on 4 vCPUs (AMD EPYC).", "Our DFT code, r²SCAN+SOC single point with band energies (18 atoms, 36 k-points, bands at 12 k-points): 19 s on 16 vCPUs (AMD EPYC).", "Together these used 17 vCPU-minutes."]}}